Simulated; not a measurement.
{"formula": "C12H16O3", "space_group": "P-1", "property": "refractive index and optical absorption", "method": {"name": "r²SCAN+rVV10 by independent particles, moved to HSE06's gap, without excitons, local fields, phonons or spin–orbit coupling", "program": "dft", "known_error": "In our tests on three crystals of molecules or rare-gas atoms the refractive index was 6 to 9% too high, partly because their relaxed cells are denser than the measured ones."}, "notes": ["Local fields, which are strong in a molecule or a molecular ion, would lower the index most along its bonds, and can halve the birefringence, though they hardly changed a carbonate's.", "The onsets rest on HSE06's gap, which is too narrow in such crystals, and leave out excitons, which lower a real edge and so take back much of that error, or reverse it. In our two tests, that gap lay 0.3 and 0.4 eV above the measured edge of absorption.", "Coordinates of k are in the reciprocal axes of the conventional cell.", "The remaining notes are on the crystal's structure and ground state.", "In a crystal of molecules, the gap in r²SCAN+rVV10 was typically 35 to 45% narrower than by G₀W₀ in our tests."], "structure": {"cell": {"a": 7.087, "b": 7.929, "c": 10.304, "alpha": 74.86, "beta": 69.11, "gamma": 88.66}, "sites": [["C", "2i", -0.0008, 0.27, 0.4914], ["C", "2i", 0.1404, 0.7402, 0.0925], ["C", "2i", 0.1655, 0.6943, 0.5729], ["C", "2i", 0.2007, 0.846, 0.6289], ["C", "2i", 0.2091, 0.885, 0.1184], ["C", "2i", 0.2347, 0.5828, 0.1146], ["C", "2i", 0.3558, 0.8177, 0.7017], ["C", "2i", 0.3702, 0.8762, 0.168], ["C", "2i", 0.3993, 0.9813, 0.7402], ["C", "2i", 0.3952, 0.5736, 0.1632], ["C", "2i", 0.4357, 0.0319, 0.1977], ["C", "2i", 0.4629, 0.7189, 0.1897], ["H", "2i", 0.0338, 0.8581, 0.4297], ["H", "2i", 0.0127, 0.3669, 0.5463], ["H", "2i", 0.0431, 0.3553, 0.9752], ["H", "2i", 0.0561, 0.8721, 0.7043], ["H", "2i", 0.1247, 0.5727, 0.6606], ["H", "2i", 0.1461, 0.2686, 0.4073], ["H", "2i", 0.1373, 1.0064, 0.0992], ["H", "2i", 0.2328, 0.3401, 0.1127], ["H", "2i", 0.2487, 0.965, 0.5384], ["H", "2i", 0.3071, 0.6739, 0.4911], ["H", "2i", 0.2617, 0.0162, 0.8169], ["H", "2i", 0.3004, 0.7079, 0.7993], ["H", "2i", 0.4103, 0.2909, 0.7744], ["H", "2i", 0.4425, 0.0937, 0.6441], ["H", "2i", 0.4647, 0.4509, 0.1795], ["H", "2i", 0.497, 0.7802, 0.6308], ["O", "2i", 0.0177, 0.2477, 0.9536], ["O", "2i", 0.1624, 0.4452, 0.0865], ["O", "2i", 0.3555, 0.171, 0.1762]], "relaxed_in": "r²SCAN+rVV10", "starting_structure": "a measured one from the Crystallography Open Database"}, "values": {"refractive_index_at_long_wavelengths": 1.73, "electronic_permittivity": 2.98, "refractive_index_at_589_nm": 1.78, "refractive_index_at_589_nm_by_polarisation": {"at 44° from c": 1.54, "at 28° from a": 1.79, "at 19° from b": 1.99}, "birefringence_at_long_wavelengths": 0.363, "birefringence_at_589_nm": 0.45, "abbe_number": 16, "onset_of_direct_absorption_at_1_per_μm_eV": 3.79, "onset_above_band_gap_eV": 0.01, "onset_of_direct_absorption_at_10_per_μm_eV": 3.8, "direct_absorption_at_589_nm_per_μm": 0, "efficiency_of_an_ideal_solar_cell_0.5_μm_thick_by_direct_absorption_percent": 0.3}, "ground_state": {"method": "r²SCAN+rVV10", "program": "dft", "energy_above_hull_meV_per_atom": 131, "magnetic_order": "none"}, "notes_on_the_results": {"notes": ["Every transition is moved up by 0.81 eV, which makes the least direct gap 3.79 eV, as in HSE06. That is also its band gap, to within 0.02 eV.", "The transition across r²SCAN+rVV10's least direct gap, at the zone-boundary point k = (0.5, 0, 0.5), is forbidden or nearly so: its Kane energy 2|p|²/m is under 0.01 eV. The first transition at that point whose mean Kane energy is 1 eV or more lies 0.16 eV higher. But absorption is strong just above that gap, so the transition across the least direct gap doesn't describe the edge.", "Some polarisation reaches 1 per μm at 3.79 eV, and at 3.90 eV all of them do, a spread of 0.12 eV. The first polarisation lies at 11° from b and the last at 38° from c, 88° apart.", "Up to 11 eV, the mean ε₂, smoothed by 0.1 eV, has 6 peaks, of which the lowest in energy and the most prominent are 3.9 at 4.0 eV, 2.4 at 4.7 eV, 1.2 at 5.3 eV and 2.5 at 6.2 eV.", "The remaining notes are on the crystal's structure and ground state.", "Its volume ends 9% smaller than in the measured structure from which it began. The calculation leaves out thermal and zero-point expansion."]}, "run_times": {"this_property": ["HSE06 single point with band energies (62 atoms, 24 k-points, bands at 6 k-points): 25 s on 32 vCPUs (AMD EPYC).", "r²SCAN+rVV10 single point with independent-particle optics (62 atoms, 36 k-points, 218 bands, k·p interpolation between the k-points): 42 s on 16 vCPUs (AMD EPYC).", "r²SCAN+rVV10 single point with independent-particle optics (62 atoms, 36 k-points, 1 k-point for the optics, 83 empty bands): 34 s on 16 vCPUs (AMD EPYC).", "Together these used 34 vCPU-minutes."]}}